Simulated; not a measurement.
{"formula": "Y6IrAs2", "space_group": "P-62m", "property": "plasma frequency and Fermi velocity", "method": {"name": "r²SCAN+rVV10", "program": "The DFT code and BoltzTraP2 26.3.1", "known_error": "In our tests on 28 metals, its plasma frequencies missed the measured ones by 13% in the median and were mostly too high, most of all in the magnets Fe and FeSn, at 1.7 and 2.6 times the measured."}, "notes": ["BoltzTraP2 interpolated the bands from 108 irreducible k-points. The sums over the Fermi surface are at 300 K, without spin–orbit coupling. The plasma frequency is Drude's, unscreened. All electrons are taken to have one mean free path λ, which isn't calculated. Correlations that make electrons heavier are left out.", "These are the figures of the magnetic order that is given, and can change much with that order.", "The remaining notes are on the crystal's structure and ground state.", "r²SCAN+rVV10 can give a metal moments that are too large, or that the real one lacks, and can choose the wrong order."], "structure": {"cell": {"a": 7.932, "c": 4.097}, "sites": [["Y", "3f", 0.4067, 0, 0], ["Y", "3g", 0.751, 0, 0.5], ["Ir", "1a", 0, 0, 0], ["As", "2d", "1/3", "2/3", 0.5]], "relaxed_in": "r²SCAN+rVV10", "starting_structure": "a calculated one from the Alexandria database"}, "values": {"plasma_frequency_eV": 1.96, "rms_fermi_velocity_1e5_m_per_s": 3.3, "resistivity_times_mean_free_path_1e-16_ohm_m2": 43.7, "lowest_plasma_frequency_eV": 1.38, "highest_plasma_frequency_eV": 2.78, "resistivity_times_mean_free_path_along_best_axis_1e-16_ohm_m2": 22.7, "resistivity_times_mean_free_path_along_worst_axis_1e-16_ohm_m2": 81.4, "spin_polarisation_of_current_percent": 40}, "ground_state": {"method": "r²SCAN+rVV10", "program": "dft", "energy_above_hull_meV_per_atom": 83, "magnetic_order": "ferromagnetic"}, "notes_on_the_results": {"notes": ["The plasma frequency is 1.38 eV in the ab plane and 2.78 along c, with a root mean square of 1.96.", "The resistivity times λ is 81.4 × 10⁻¹⁶ Ω m² in the ab plane and 22.7 along c, with a harmonic mean of 43.7.", "The mean plasma frequency is 1.64 eV for the majority spin and 1.07 eV for the minority spin, which add in squares. In these sums the two spins have 0.22 and 0.11 states per eV and atom, with root-mean-square velocities of 3.38 and 3.13 × 10⁵ m/s. With one relaxation time, the current's spin polarisation is 40%, in favour of the majority spin."]}, "run_times": {"this_property": ["r²SCAN+rVV10 single point with band energies, 3 runs (9 atoms, 576 k-points, spin-polarised): from 26 s (bands at 42 k-points) to 45 s (bands at 320 k-points) on 16 vCPUs (AMD EPYC), summing to 1.7 min.", "BoltzTraP2, band interpolation and Boltzmann transport, 2 runs (9 atoms, 12 bands): 3 s (42 irreducible k-points) and 4 s (108 irreducible k-points) on 4 vCPUs (AMD EPYC).", "Together these used 28 vCPU-minutes."]}}